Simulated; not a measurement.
{"material": "amorphous Al₄₉Ca₂₁Ge₁₆Si₁₄ oxide", "family": "silicate glasses and oxynitrides", "design": {"base": "Al", "second": "Ca", "second_percent": 21, "third": "Si", "third_percent": 14, "fourth": "Ge", "fourth_percent": 16, "nitrogen": 0}, "nominal_atomic_percent": {"Al": 19.25, "Ca": 8.25, "Ge": 6.29, "O": 60.71, "Si": 5.5}, "method": "The learned potential PET-MAD-S 1.6 cooled 6 melts of about 100 atoms (starting temperature 3100 to 3600 K) at 68 to 78 K/ps, with its pressure corrected to DFT's, to 45% of their starting temperature, and then to 300 K in a few ps. r²SCAN+rVV10 then relaxed each glass's atoms and volume at 0 K. Springs kept the hot anions from pairing. So fast a quench leaves more disorder than a real glass has, and the composition may really crystallise or unmix. VASP then calculated the cells in r²SCAN+rVV10 at one k-point, without spin. A cell counts as relaxed if no force is over 0.15 eV/Å. A learned potential proposes how the ions follow a strain or a field, and directions in which it slides are pinned. That can leave one cell's modulus a fifth too high. The moduli are Voigt's averages, an upper bound. Neighbours are counted within 1.32 times the cation's usual distance to its three nearest anions, and their means are over the cations. The mean bond length averages each kind of bond's median. The formation energy is from the elements' crystals and molecules, whose runs had their own cutoff and k-meshes, with no correction. The electrons' responses are plain r²SCAN's. The spectrum is of independent electrons on a finer mesh, with the empty bands raised by HSE06's shift. Tauc's line is fitted where α is 30,000 to 200,000 per cm, and no gap is given where it ends well below the cells' lowest transitions. The index is at 633 nm, from ε∞ in a finite field, with that spectrum's dispersion.", "check_against_measurements": {"summary": "Against measurements on dense films and bulk glasses of oxides and oxynitrides, this method's mean error, and its root-mean-square error in a change, were: density 1% low and 5% (45 cases); Young's modulus 18% low and 21% (29 cases); index 1% high and 3% (34 cases); dielectric constant κ 3% low and 37% (76 cases); Tauc gap 13% low and 23% (31 cases, and 1 with no value). Over amorphous materials of all sorts, they were 1% high and 2% for 50 bond lengths, and 1% high and 13% for 53 coordination numbers. No formation energy or thermal conductivity was compared.", "properties": {"density": {"bar": "met", "least_change_taken_as_resolved": "12%"}, "Young's modulus": {"bar": "missed, with an error in a change of 21% (23% among films), against a bar of 11% and 64% for predicting no change", "least_change_taken_as_resolved": "26%"}, "refractive index": {"bar": "missed, with an error in a change of 4.1% among films, against a bar of 3.5% and 19% for predicting no change", "least_change_taken_as_resolved": "7%"}, "dielectric constant κ": {"bar": "missed, with an error in a change of 37% (45% among films), against a bar of 15% and 90% for predicting no change", "least_change_taken_as_resolved": "45%"}, "Tauc gap": {"bar": "missed, with an error in a change of 23%, against a bar of 9% and 39% for predicting no change", "least_change_taken_as_resolved": "26%"}, "mean bond length": {"bar": "missed, with an error in a change of 2.7% among films, against a bar of 2% and 22% for predicting no change", "least_change_taken_as_resolved": "4%"}, "mean coordination number": {"bar": "missed, with an error in a change of 13% (15% among films), against a bar of 10% and 69% for predicting no change", "least_change_taken_as_resolved": "17%"}}}, "density_g_per_cm3": {"mean": 3.203, "standard_error": 0.061, "cells": 6}, "youngs_modulus_gpa": {"mean": 95.158, "standard_error": 6.766, "cells": 6}, "refractive_index": {"mean": 1.657, "standard_error": 0.015, "cells": 4}, "static_dielectric_constant": {"mean": 8.311, "standard_error": 0.396, "cells": 4}, "tauc_gap_ev": {"mean": 5.312, "standard_error": 0.173, "cells": 4}, "mean_coordination": {"mean": 4.674, "standard_error": 0.048, "cells": 6}, "mean_bond_length_angstrom": {"mean": 1.934, "standard_error": 0.003, "cells": 6}, "formation_energy_ev_per_atom": {"mean": -2.966, "standard_error": 0.006, "cells": 6}, "reuss_lower_bound_on_youngs_modulus_gpa": 84.824, "neighbours": {"Al": {"O": {"number": 4.336, "median_distance_angstrom": 1.778}}, "Ca": {"O": {"number": 6.204, "median_distance_angstrom": 2.411}}, "Ge": {"O": {"number": 4.289, "median_distance_angstrom": 1.772}}, "O": {"Al": {"number": 1.378, "median_distance_angstrom": 1.778}, "Ca": {"number": 0.833, "median_distance_angstrom": 2.411}, "Ge": {"number": 0.447, "median_distance_angstrom": 1.772}, "Si": {"number": 0.364, "median_distance_angstrom": 1.633}}, "Si": {"O": {"number": 4.03, "median_distance_angstrom": 1.633}}}, "spectrum": {"note": "Near and below the gap it includes the defect states that so fast a quench leaves.", "photon_energy_ev": [4.3, 4.8, 5.3, 5.8, 6.3, 6.8, 7.3, 7.8, 8.3], "epsilon_2": [0.0, 0.0, 0.002, 0.052, 0.196, 0.404, 0.635, 0.878, 1.07]}, "notes_on_the_results": {"remarks": ["HSE06's highest filled and lowest empty levels at Γ, which may be a defect's, lie 5.45, 4.86, 5.43, 5.05 eV apart in the cells. It puts the six levels on each side of the gap 1.27 eV further apart, on average, than r²SCAN does.", "Tauc's line is fitted to the cells' mean r²SCAN spectrum of independent electrons, raised by that much, where α is 30,000 to 200,000 cm⁻¹. α first reaches 10,000 cm⁻¹ at 5.85 eV and 100,000 cm⁻¹ at 7.05 eV.", "The cells' own indices are 1.621, 1.657, 1.657, 1.693, and those cells' mean density is 3.155 g/cm³."]}, "run_times": ["melt and quench on the learned potential PET-MAD-S 1.6 (with VASP's single points, to correct its pressure), 6 runs (97 to 104 atoms): 7,165 to 9,199 s each on 4 vCPUs (AMD EPYC, Intel Xeon).", "r²SCAN+rVV10 relaxation in VASP, 6 runs (97 to 104 atoms): 341 to 2,656 s each on 16 vCPUs (AMD EPYC, Intel Xeon).", "r²SCAN response to a field in VASP, 4 runs (97 to 104 atoms): 755 to 2,628 s each on 16 vCPUs (AMD EPYC, Intel Xeon).", "r²SCAN+rVV10 force constants in VASP, 4 runs (97 to 104 atoms): 928 to 1,425 s each on 16 vCPUs (AMD EPYC, Intel Xeon).", "r²SCAN+rVV10 elastic constants in VASP, 6 runs (97 to 104 atoms): 1,405 to 2,613 s each on 16 vCPUs (AMD EPYC).", "HSE06 levels in VASP, 4 runs (97 to 104 atoms): 140 to 389 s each on 16 vCPUs (AMD EPYC, Intel Xeon).", "r²SCAN optical spectrum in VASP, 4 runs (97 to 104 atoms): 397 to 1,049 s each on 16 vCPUs (AMD EPYC, Intel Xeon)."]}